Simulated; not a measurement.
{"formula": "VP", "space_group": "P6_3/mmc", "property": "electric field gradients and quadrupole couplings", "method": {"name": "r²SCAN", "program": "dft", "known_error": "In our tests on 74 crystals, none a known magnet or with a U, 83 quadrupole couplings lay typically 10% from the measured ones, but small ones can be far off, and in four salts with nearly degenerate d orbitals Fe's Mössbauer splittings were mostly 1.6 to 3 times too large."}, "notes": ["The gradients are for atoms at rest. Vzz is the tensor's principal value of largest size. A coupling is the size of eQVzz/h, for the isotope's tabulated quadrupole moment Q (Stone, IAEA, INDC(NDS)-0833, 2021).", "The gradients are those of the magnetic state, whose order, uneven filling of the orbitals or slight distortion can give a site a gradient or an asymmetry that the structure's symmetry forbids. Where it makes a site's atoms differ, the largest is given. An NQR line leaves out the hyperfine field of that order, which would split it.", "The remaining notes are on the crystal's structure and ground state.", "A non-collinear magnetic order, of which none was calculated, may be lower.", "r²SCAN can give a metal moments that are too large, or that the real one lacks, and can choose the wrong order."], "caution": "Some of these results are doubtful; see the notes after them.", "structure": {"cell": {"a": 3.267, "c": 6.053}, "sites": [["V", "2a", 0, 0, 0], ["P", "2c", "1/3", "2/3", 0.25]], "relaxed_in": "r²SCAN", "starting_structure": "a measured one from the Crystallography Open Database"}, "values": {"sites": {"V": {"Vzz_1e21_V_per_m2": -2.49, "asymmetry": 0.49, "Vzz_axis": "at 44° to its shortest bond (to P)", "isotope": "51V", "quadrupole_coupling_size_MHz": 3.13, "highest_NQR_line_MHz": 0.654}, "P": {"Vzz_1e21_V_per_m2": -0.91, "asymmetry": 0.88}}}, "ground_state": {"method": "r²SCAN", "program": "dft", "energy_above_hull_meV_per_atom": 0, "magnetic_order": "antiferromagnetic"}, "notes_on_the_results": {"notes": ["By Löwdin's projections, V's d orbitals hold 4.03 electrons, and dxy + dx²−y² − (dxz + dyz)/2 − dz² is −0.03, with z along the axis of Vzz. These counts move charge from anions to cations, so they compare only between sites with like neighbours, and to about 0.03 electron. A positive imbalance makes Vzz more positive, but uneven p orbitals, which aren't counted, often outweigh it.", "At P, a coarser mesh of k-points may change the gradient by up to a quarter, or by 0.04 × 10²¹ V/m² where it is small.", "Where the asymmetry is near 1, Vzz's sign and axis say little.", "The remaining notes are on the crystal's structure and ground state.", "Only estimates put some other structures of this formula higher, so one may still be lower. They rest partly on a stored DFT result in the DFT code's r²SCAN+rVV10, shifted by a fit to the scale of the DFT code's r²SCAN, and partly on a structure that a learned potential relaxed, and DFT didn't.", "In its magnetic order, a distortion strains the crystal by up to 0.3%, which is averaged out in the structure that is given."]}, "run_times": {"this_property": ["r²SCAN single point with electric field gradients, 2 runs (8 atoms, spin-polarised): 42 s (1,568 k-points) and 48 s (3,564 k-points) on 16 vCPUs.", "r²SCAN single point (8 atoms, 792 k-points, spin-polarised): 33 s on 16 vCPUs (Intel Xeon).", "Together these used 33 vCPU-minutes."]}}